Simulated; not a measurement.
{"formula": "Zr6GaBi", "space_group": "Pm-3", "property": "orbital make-up of the electronic states", "method": {"name": "r²SCAN, with Löwdin's projections of the states", "program": "our DFT code", "known_error": "In our tests on 61 crystals, our DFT code and VASP agreed within 0.05 eV on a centre and 1 point on a share nine times in ten, but another choice of orbitals often changes a share by 10 to 60% of itself, and typically moves a centre by 0.1 eV, or by 0.3 for an early metal's d and 0.7 for a metal's p."}, "notes": ["Our DFT code projects the states on free atoms' orbitals, made orthogonal by Löwdin's method, and our own script averages over energy, so counts and shares are approximate.", "A shell's centre is the mean energy of the middle 80% of its filled states, over all its element's atoms, and its marks are the means around their 10% and 90% points. Its count includes its share of the bonds, so a formally empty shell has one too.", "Energies are from the Fermi level, and states are counted down to −17 eV. A shell may have gaps between its marks, so its centre is a mean and needn't be a level. Weight in a distant band can pull a mark far out, and the centre too.", "Densities of states are of both spins, and are converged to about 5%, except beside narrow peaks and in dips. Those at the Fermi level are averaged over about 0.1 eV, so beside a steep edge they take in its tail.", "The rest of the states lies in shells that aren't named, such as most elements' outer s, or in no orbital, as between the atoms. Most metals' empty p shells aren't projected on, so their neighbours' counts and shares take in part of that weight.", "These states are calculated without spin–orbit coupling, which would split Bi 6p."], "caution": "The crystal's structure or ground state is in some doubt; see the notes after the results.", "structure": {"cell": {"a": 5.602}, "sites": [["Zr", "6f", 0.2433, 0, 0.5], ["Ga", "1a", 0, 0, 0], ["Bi", "1b", 0.5, 0.5, 0.5]], "relaxed_in": "r²SCAN", "starting_structure": "a calculated one from the Alexandria database"}, "values": {"filled_shells": {"Zr 4d": {"electrons_per_atom": 3.1, "centre_eV": -1.49, "lower_mark_eV": -3.9, "upper_mark_eV": -0.3}, "Ga 4s": {"electrons_per_atom": 1.2, "centre_eV": -6.68, "lower_mark_eV": -7.1, "upper_mark_eV": -4.7}, "Ga 4p": {"electrons_per_atom": 2.6, "centre_eV": -2.17, "lower_mark_eV": -3.7, "upper_mark_eV": -0.9}, "Bi 6s": {"electrons_per_atom": 1.5, "centre_eV": -11.97, "lower_mark_eV": -12.1, "upper_mark_eV": -10.1}, "Bi 6p": {"electrons_per_atom": 3.5, "centre_eV": -3.84, "lower_mark_eV": -4.7, "upper_mark_eV": -1.7}}, "states_at_the_fermi_level_per_eV_per_atom": 0.88, "mean_states_per_eV_per_atom_in_ranges_from_the_fermi_level": {"−1.5 to 0 eV": 1.05, "−0.3 to 0 eV": 0.94, "0 to 0.3 eV": 1.18, "0 to 1.5 eV": 0.82}, "shares_at_the_fermi_level_percent": {"Zr 4d": 85, "Bi 6p": 4, "Ga 4p": 3, "the rest": 8}, "states_at_the_fermi_level_per_eV_per_atom_of_its_element": {"Zr 4d": 1.0, "Ga 4s": 0.022, "Ga 4p": 0.21, "Bi 6s": 0.026, "Bi 6p": 0.26}}, "ground_state": {"method": "r²SCAN", "program": "our DFT code", "energy_above_hull_meV_per_atom": 114, "magnetic_order": "ferromagnetic"}, "notes_on_the_results": {"notes": ["Within 1.5 eV of the Fermi level the density of states, per eV and atom and averaged over about 0.1 eV, is highest (1.51) at +0.35 eV. It stays above half of that from −1.73 to +0.72 eV, which reaches beyond those 1.5 eV. Within 1.5 eV of the Fermi level it is lowest (0.34) at +1.05 eV.", "The remaining notes are on the crystal's structure and ground state.", "DFT often gives a metal weak moments that the real one lacks, so this one's may not be real."]}, "run_times": {"this_property": ["Our DFT code, r²SCAN single point with density of states (8 atoms, 7×7×7 k-mesh, 12×12×12 k-mesh for the density of states, spin-polarised): 28 s on 16 vCPUs (Intel Xeon)."]}}